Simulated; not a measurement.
{"formula": "MnRhPdIn", "space_group": "I-4m2", "property": "relaxed structure and formation energy", "method": {"name": "r²SCAN", "program": "dft", "known_error": "On magnetic metals in our tests, it missed measured formation enthalpies by 0.08 eV per atom and volumes by 2% on average. Its competing phases and elements may have used any of our builds. Put on one zero, their energies agreed within 0.13 meV per atom in nine of ten, but about one magnetic run in fifty ended in another state."}, "notes": ["A learned potential took the relaxation's first steps, and DFT finished it. No distortion of lower symmetry was looked for, except any that an order of spins or orbitals brings, so the crystal may be unstable against one.", "The hull is built from a list of measured and predicted phases of these elements, in the same method. Most of those were relaxed by a learned potential and then loosely by DFT, which in a few left the potential's cell as it was.", "In our tests the cohesive energies of 22 transition metals missed by 0.4 eV per atom on average, and a compound carries its elements' errors in proportion.", "The states at the Fermi level are averaged over about 0.1 eV.", "Our list of phases has no other structure of this formula, so none was compared.", "r²SCAN can give a metal moments that are too large, or that the real one lacks, and can choose the wrong order."], "caution": "Some of these results are doubtful; see the notes after them.", "structure": {"cell": {"a": 4.258, "c": 6.901}, "sites": [["Mn", "2a", 0, 0, 0], ["Rh", "2c", 0, 0.5, 0.25], ["Pd", "2d", 0, 0.5, 0.75], ["In", "2b", 0, 0, 0.5]], "relaxed_in": "r²SCAN", "before_relaxation": {"source": "a calculated one from the Alexandria database", "space_group": "F-43m", "cell": {"a": 6.349}, "sites": [["Mn", "4a", 0, 0, 0], ["Rh", "4c", 0.25, 0.25, 0.25], ["Pd", "4d", 0.75, 0.75, 0.75], ["In", "4b", 0.5, 0.5, 0.5]]}}, "values": {"formation_energy_eV_per_atom": -0.556, "energy_above_hull_meV_per_atom": 0, "cohesive_energy_eV_per_atom": 4.35, "band_gap_eV": 0.0, "states_at_fermi_level_per_eV_per_atom": 0.16, "unenhanced_sommerfeld_coefficient_mJ_per_K2_per_mol_of_atoms": 0.38, "density_g_per_cm3": 10.06, "volume_Å3_per_atom": 15.64, "magnetic_order": "antiferromagnetic", "kind_of_order_is_decided_in_this_method": true, "net_moment_μB_per_formula_unit": 0.0, "dimensions_of_bonding": 3, "is_polar": false, "nearest_neighbours_Å": {"Mn–Pd": 2.74, "Mn–Rh": 2.74, "Rh–In": 2.74}, "neighbours": {"Mn": "4 Rh at 2.74 Å, 4 Pd at 2.74 Å and 4 In at 3.01 Å", "Rh": "4 Mn at 2.74 Å, 4 In at 2.74 Å and 4 Pd at 3.01 Å", "Pd": "4 Mn at 2.74 Å, 4 In at 2.74 Å and 4 Rh at 3.01 Å", "In": "4 Rh at 2.74 Å, 4 Pd at 2.74 Å and 4 Mn at 3.01 Å"}, "lowest_mixture_of_other_formulas": [{"formula": "MnRh3In2", "space_group": "P-3m1", "share_of_atoms": 0.5, "formation_energy_eV_per_atom": -0.541, "structure_is_by_analogy": true}, {"formula": "Pd2MnIn", "space_group": "Fm-3m", "share_of_atoms": 0.333, "formation_energy_eV_per_atom": -0.563, "structure_is_from": "the Materials Project"}, {"formula": "MnPd", "space_group": "P4/mmm", "share_of_atoms": 0.167, "formation_energy_eV_per_atom": -0.544, "structure_is_from": "the Materials Project"}], "energy_above_that_mixture_meV_per_atom": -7}, "notes_on_the_results": {"notes": ["The crystal's relaxation began in space group F-43m with 4 atoms in the primitive cell, and didn't keep that symmetry.", "The formation energy is relative to antiferromagnetic δ-Mn (lower in r²SCAN than its usual form), fcc Rh, fcc Pd (ferromagnetic in r²SCAN, unlike the real metal; the moments lower that metal by about 10 meV per Pd atom) and tetragonal In.", "The relaxed crystal is itself among the listed phases, one from our own calculations.", "Against the structure on which the magnetic orders were first compared, the lowest one's relaxation strains the crystal by up to 9.0%.", "Its electrons could fill whole bands, but these overlap the next by at least 1.62 eV."]}, "run_times": {"relaxation_and_ground_state": ["The learned potential PET-OMat, first guess at the structure, which DFT may not use (4 atoms): 10 s on 4 vCPUs (AMD EPYC).", "r²SCAN single point, 7 runs (spin-polarised): from 6 s (4 atoms, 5×5×5 k-mesh) to 24 s (8 atoms, 512 k-points, light settings) on 4 vCPUs (AMD EPYC), summing to 90 s.", "r²SCAN single point, 4 runs (spin-polarised): from 14 s to 24 s (both of those: 8 atoms, 1,728 k-points) on 16 vCPUs (AMD EPYC), summing to 72 s.", "r²SCAN relaxation (4 atoms, 9×9×9 k-mesh, spin-polarised, 4 steps): 14 s on 4 vCPUs (AMD EPYC).", "r²SCAN relaxation, 6 runs (spin-polarised): from 11 s (4 atoms, 15×15×15 k-mesh, 4 steps) to 35 s (8 atoms, 1,728 k-points, 5 steps) on 16 vCPUs (AMD EPYC), summing to 1.8 min.", "r²SCAN single point with band energies (8 atoms, 1,728 k-points, bands at 179 k-points, spin-polarised): 34 s on 16 vCPUs (AMD EPYC).", "Together these used 64 vCPU-minutes."]}}